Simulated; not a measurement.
{"formula": "C13H14Cl2N2Zn", "space_group": "P2_1/m", "property": "surface energy and band edges", "of": {"face": "(0 0 1)", "termination": "2 H, with 2 H at 0.40 Å and H2Cl at 0.56 Å beneath it as cut"}, "method": {"name": "r²SCAN+rVV10 on a slab, with HSE06 for the band edges that are marked so", "program": "dft", "known_error": "In our tests on ten faces, ionisation energies were on average 0.4 eV off in HSE06 and 0.8 in r²SCAN, and up to 1.1 and 1.7 too low (MgO), and seven faces' affinities 0.3 and 0.4 eV off on average, and up to 0.9 and 1.2; the surface energy is untested."}, "notes": ["The band edges are the crystal's own, and leave out the face's states in the gap.", "Layers, chains or molecules can stay where the learned potential left them, with forces under the limit, so the outer atoms' moves are unsure.", "The cut breaks no bond between nearest neighbours.", "The slab is bare and stoichiometric. A learned potential (PET-OMat) chose its cut and starting positions, from which r²SCAN+rVV10 relaxed it, with its middle held. A reconstruction may have been missed.", "The remaining notes are on the crystal's structure and ground state.", "The gap in r²SCAN+rVV10 is typically 20 to 30% too narrow, by our tests."], "values": {"surface_energy_J_per_m2": 0.14, "ionisation_energy_eV": 6.53, "electron_affinity_eV": 2.58, "ionisation_energy_hse06_eV": 7.0, "electron_affinity_hse06_eV": 2.19, "gap_at_face_eV": 3.64, "filled_surface_states_above_valence_top_eV": 0.31, "tensile_surface_stress_averaged_over_directions_N_per_m": 0.1, "outer_atoms_move_out_from_slab_middle_A": {"H": 0.19}}, "structure": {"cell": {"a": 5.029, "b": 12.761, "c": 10.31, "beta": 93.26}, "sites": [["N", "4f", 0.2572, 0.1177, 0.2383], ["H", "2e", 0.0278, 0.25, 0.8368], ["H", "2e", 0.8882, 0.25, 0.676], ["H", "4f", 0.032, 0.1454, 0.0681], ["H", "4f", 0.1807, 0.5794, 0.4489], ["H", "4f", 0.2697, 0.0058, 0.9055], ["H", "4f", 0.2883, 0.1546, 0.6037], ["H", "4f", 0.4174, 0.1485, 0.7672], ["H", "4f", 0.4604, 0.079, 0.41], ["Zn", "2e", 0.4751, 0.25, 0.2182], ["C", "2e", 0.0767, 0.25, 0.7347], ["C", "4f", 0.0583, 0.094, 0.1515], ["C", "4f", 0.0694, 0.0555, 0.7251], ["C", "4f", 0.1089, 0.5092, 0.8333], ["C", "4f", 0.1412, 0.5306, 0.3638], ["C", "4f", 0.2341, 0.151, 0.7051], ["C", "4f", 0.2969, 0.056, 0.343], ["Cl", "2e", 0.5574, 0.25, 0.007], ["Cl", "2e", 0.7689, 0.25, 0.3899]], "relaxed_in": "r²SCAN+rVV10", "starting_structure": "a measured one from the Crystallography Open Database", "slab": {"atoms": 192, "thickness_A": 30.9, "surface_cell": {"a": 5.03, "b": 12.76, "gamma": 90.0}}}, "ground_state": {"method": "r²SCAN+rVV10", "program": "dft", "energy_above_hull_meV_per_atom": 150, "magnetic_order": "none"}, "notes_on_the_results": {"notes": ["Another cut of this face gives 0.13 J/m².", "The remaining notes are on the crystal's structure and ground state.", "Its volume ends 7% smaller than in the measured structure from which it began. The calculation leaves out thermal and zero-point expansion."]}, "run_times": {"this_property": ["The learned potential PET-OMat, first guess at the structure, which DFT may not use (64 atoms): 17 s on 4 vCPUs (Intel Xeon).", "The learned potential PET-OMat, screening and relaxations of candidate slabs, 5 runs: from 9 s (at most 128 atoms) to 33 min (at most 200 atoms, 8 faces) on 16 vCPUs (AMD EPYC), summing to 60 min.", "r²SCAN+rVV10 relaxation in a fixed cell, 9 runs (cell with vacuum): from 67 s (128 atoms, 8 k-points, 8 steps) to 3.7 min (320 atoms, 4 k-points, 10 steps) on 16 vCPUs (AMD EPYC), summing to 17 min.", "r²SCAN+rVV10 single point, 16 runs: from 10 s (64 atoms, 20 k-points) to 96 s (256 atoms, 4 k-points, cell with vacuum) on 16 vCPUs, summing to 9.5 min.", "r²SCAN+rVV10 single point with band energies, 6 runs: from 7 s (64 atoms, 8 k-points, bands at 1 k-point) to 2.6 min (320 atoms, 4 k-points, bands at 12 k-points, cell with vacuum) on 16 vCPUs (AMD EPYC), summing to 7.5 min.", "HSE06 single point with band energies (64 atoms, 8 k-points, bands at 3 k-points): 29 s on 32 vCPUs (Intel Xeon).", "HSE06 single point, 4 runs (cell with vacuum): from 48 s (128 atoms, 3 k-points) to 2.7 min (192 atoms, 2 k-points) on 16 vCPUs, summing to 6.7 min.", "Together these used 27 vCPU-hours.", "These runs were for 5 cuts of its faces together."]}}